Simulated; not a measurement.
{"formula": "CsYTiSe4", "space_group": "P2_1/m", "property": "Bader charges", "method": {"name": "r²SCAN+rVV10, with Bader's analysis of the density", "program": "our DFT code", "known_error": "In our tests on over 100 crystals, our DFT code's and VASP's mean charges of an element differed by 0.01 e in the median, and by about 0.3 e at most, in perchlorates, where our DFT code's match a calculation with all the electrons."}, "notes": ["Sites are numbered by element in the order of the structure's list, and are given only where an element's atoms differ by 0.05 e or more.", "A Bader charge is not an oxidation state: in a salt it's usually smaller, and in an alloy it also counts how the atoms share the space.", "Our own script averages the atoms' charges, and gives any maximum of the density on a bond between two like atoms of a non-metal or metalloid to those atoms.", "The remaining notes are on the crystal's structure and ground state.", "The gap in r²SCAN+rVV10 is typically 20 to 30% too narrow, by our tests."], "values": {"mean_charges_e": {"Cs": 0.82, "Y": 1.98, "Ti": 1.65, "Se": -1.11}, "charges_of_unlike_sites_e": {"Se1": -1.12, "Se2": -1.06, "Se3": -1.13}, "mean_basin_volumes_Å3": {"Cs": 39.5, "Y": 15.9, "Ti": 10.6, "Se": 37.8}}, "structure": {"cell": {"a": 6.749, "b": 7.034, "c": 9.751, "beta": 109.64}, "sites": [["Cs", "2e", 0.2471, 0.25, 0.4431], ["Y", "2e", 0.2841, 0.25, 0.9557], ["Ti", "2e", 0.7247, 0.25, 0.8358], ["Se", "2e", 0.9285, 0.25, 0.6814], ["Se", "2e", 0.9479, 0.25, 0.0768], ["Se", "4f", 0.4798, 0.5075, 0.801]], "relaxed_in": "r²SCAN+rVV10", "starting_structure": "a calculated one from the Alexandria database"}, "ground_state": {"method": "r²SCAN+rVV10", "program": "our DFT code", "energy_above_hull_meV_per_atom": 42, "magnetic_order": "none"}, "run_times": {"this_property": ["Our DFT code, r²SCAN+rVV10 single point with Bader charges (14 atoms, 90 k-points): 18 s on 16 vCPUs (Intel Xeon)."]}}